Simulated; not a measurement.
{"material": "amorphous SiO₂/largely crystalline HfO₂ with an oxide layer of 50% Lu and 50% P", "family": "dipole layers between amorphous silica and largely crystalline hafnia", "design": {"dopant": "P", "codopant": "Lu", "share": 50}, "added_cations_1e14_per_cm2": {"Lu": 3.63, "P": 3.63}, "method": "Learned potentials made this structure. NEP89 quenched the two films, and PET-MAD relaxed them, and then, with every mass set to 25 u, melted the middle of the stack at 5000 K, held it at 3200 K for 4.5 ps, cooled it to 1400 K in 9 ps and then to 100 K, and relaxed it. r²SCAN at 500 eV (PAW, Γ point, dipole correction) then relaxed it for up to 12 steps, towards 0.12 eV/Å. Atoms tagged 0 stayed where the potentials put them, and those tagged 2 moved as one body. The undoped stacks' and crystalline oxides' values were calculated beforehand in the DFT code, with the same PAW files. A threshold shift is the vacuum step of a blank, which is the same stack with a layer of HfO₂, less this stack's. In trials with P alone, no chain of bonds joined the silica to the hafnia in 3 of 16 cells. The shift of such a cell is that of two separate faces with the oxide between them, and not of a bonded gate stack.", "check_against_measurements": "This method missed its check: for six elements, differences between mean shifts were 0.32 V off, where 0.25 was allowed and predicting no change gives 0.44. That supports a large change's direction, and not its size. The other quantities are unchecked. No measured shift was compared for Lu. No measured shift was compared for P.", "limits": "There is no silicon channel, gate metal or fixed charge, and the layer was put at the interface by hand. The potentials have no explicit long-range electrostatics. PET-MAD's energies favour large dipoles more than r²SCAN's do, so it probably exaggerates differences between layers. The slab's free faces can set its gap. The melt's height is fixed by an assumed volume for each oxide, which the added thickness mostly repeats.", "note": "This is one small glass. Its step scatters from glass to glass by 0.6 to 1.2 V, depending on the layer, so only the mean of many is a prediction. A state's shares are as the DFT code divides it among the atoms, and another division would give other shares.", "zero_of_the_shifts": "The blank only adds HfO₂ to HfO₂, which should shift nothing, yet its vacuum step lies 0.26 ± 0.05 V from that of the stack with no layer, for an unknown cause. So the zero of these shifts is unsure by about that much, and those from the blank were mostly more negative than the measured ones.", "threshold_shift_of_all_cells_V": {"mean": -0.295, "standard_error": 0.094, "cells": 126, "mean_from_the_stack_with_no_layer": -0.034}, "r2SCAN": {"vacuum_step_hafnia_less_silica_eV": -1.171, "slab_gap_eV": 4.289, "highest_filled_state_shares": {"Si": 0.0, "O": 0.93, "Hf": 0.02, "Lu": 0.04, "P": 0.01}, "lowest_empty_state_shares": {"Si": 0.0, "O": 0.39, "Hf": 0.61, "Lu": 0.0, "P": 0.0}, "threshold_shift_V": 0.549, "largest_force_left_eV_per_angstrom": 0.086, "dopants": {"Lu": {"effective_coordination_number": 5.27, "oxygen_bond_angstrom": 2.216, "share_of_its_oxygens_on_Si": 0.24, "share_of_its_oxygens_on_Hf": 0.29}, "P": {"effective_coordination_number": 3.91, "oxygen_bond_angstrom": 1.539, "share_of_its_oxygens_on_Si": 0.0, "share_of_its_oxygens_on_Hf": 0.5}}, "Si_O_Si_bridges": 47, "oxygens_on_one_Si": 2, "O_O_bonds": 0}, "structure_from_the_learned_potentials": {"cell_angstrom": [10.5, 10.5, 30.0], "elements": "Si O O Si Si O O O O Si O O O Si O Si O Si O O O O Si O Si Si Si Si O O Si O O O Si Si Si Si O O O O Si O O O Si O O O O O O O O Si O O O O O O O O O Si O Si O Si O Si O O O Hf O O Hf O Hf Hf Hf O O Hf Hf O Hf O O O Hf O Hf O O O O O Hf Hf O O Hf O Hf O O O O O O Hf Hf O O Hf O O O O O Hf O Hf O O O Hf O Hf O O O Hf Hf O O Hf O O O O O O O O Lu O O O Lu O O O O P O O O P Lu O O P P Lu", "tags": "011110101110101011011100011100110011010010000101001111111101111000100001212211212121211222211211112122212211112111122122121122222212211212112121111111111111111111111111", "positions_angstrom": [[6.169, 8.598, 8.583], [0.672, 0.095, 11.69], [9.723, 3.169, 9.786], [9.863, 10.012, 10.983], [7.962, 5.202, 13.054], [3.147, 6.063, 6.824], [2.352, 5.338, 11.586], [7.966, 6.501, 6.081], [5.413, 7.993, 9.855], [7.992, 7.989, 12.148], [8.884, 4.497, 14.19], [3.481, 0.656, 8.244], [6.448, 4.623, 13.455], [1.668, 5.991, 7.514], [6.416, 8.325, 12.255], [1.436, 3.488, 6.215], [2.453, 9.489, 13.22], [1.817, 0.453, 12.791], [7.749, 8.847, 8.775], [1.212, 4.541, 14.052], [4.979, 1.162, 10.275], [1.392, 7.698, 11.371], [9.06, 3.06, 6.561], [9.16, 4.525, 7.205], [2.323, 1.757, 8.431], [9.769, 4.094, 11.091], [5.073, 4.654, 12.499], [1.44, 6.276, 10.562], [2.502, 4.258, 5.202], [5.231, 5.897, 5.424], [8.876, 7.916, 9.419], [8.306, 4.614, 11.591], [0.892, 1.212, 8.953], [1.892, 6.64, 8.994], [5.318, 7.52, 11.376], [10.336, 3.64, 14.021], [6.396, 6.218, 6.568], [2.457, 8.032, 12.567], [6.425, 4.864, 7.505], [9.197, 1.808, 7.594], [8.23, 6.792, 13.228], [5.918, 7.503, 7.424], [6.14, 3.351, 6.928], [2.119, 2.193, 6.879], [5.834, 2.175, 7.998], [2.926, 2.691, 9.672], [3.899, 4.96, 5.851], [3.898, 7.928, 11.91], [10.445, 3.09, 5.62], [4.702, 3.563, 6.179], [2.229, 6.902, 13.702], [2.941, 1.383, 12.033], [0.054, 5.446, 10.617], [10.342, 3.276, 12.392], [5.427, 5.902, 11.524], [3.86, 2.154, 10.939], [4.72, 3.35, 11.63], [9.141, 0.694, 10.12], [7.493, 2.953, 6.046], [3.873, 4.836, 13.581], [8.237, 7.24, 10.736], [10.117, 8.85, 9.854], [1.328, 0.98, 14.188], [9.209, 6.753, 8.412], [0.376, 6.528, 6.594], [5.028, 0.92, 8.662], [8.898, 9.332, 12.138], [9.854, 1.72, 9.076], [5.696, 10.062, 8.162], [9.309, 6.097, 6.964], [1.32, 4.409, 7.575], [2.361, 5.344, 13.257], [7.382, 10.154, 22.98], [7.479, 8.849, 19.163], [2.128, 2.418, 24.746], [5.632, 3.79, 23.271], [9.13, 3.598, 21.109], [0.308, 8.665, 19.195], [3.884, 6.373, 24.373], [2.173, 8.659, 21.111], [2.132, 3.788, 23.273], [5.59, 10.272, 19.581], [9.131, 9.04, 23.273], [3.34, 8.056, 18.823], [5.634, 5.228, 24.797], [7.366, 2.225, 20.642], [0.41, 7.325, 20.649], [7.38, 7.628, 22.789], [0.384, 6.375, 24.373], [0.379, 7.627, 22.789], [9.132, 7.669, 24.746], [5.533, 8.792, 21.04], [2.019, 9.832, 19.001], [5.633, 10.478, 24.796], [1.976, 4.632, 19.046], [4.974, 6.43, 18.019], [4.893, 2.066, 18.678], [3.895, 4.309, 19.649], [2.129, 7.668, 24.748], [9.083, 1.081, 20.984], [2.131, 9.039, 23.275], [7.383, 6.375, 24.373], [3.876, 7.627, 22.79], [5.66, 1.146, 21.091], [0.382, 1.125, 24.371], [0.382, 10.152, 22.983], [0.238, 2.276, 20.708], [2.064, 10.299, 17.082], [0.679, 0.663, 19.657], [5.213, 3.819, 17.057], [0.378, 2.376, 22.787], [8.588, 0.05, 14.965], [0.378, 5.932, 19.172], [9.188, 4.816, 19.318], [7.384, 7.485, 20.609], [9.132, 10.478, 24.797], [3.875, 2.376, 22.787], [5.742, 4.813, 19.139], [0.383, 4.904, 22.984], [2.132, 10.477, 24.797], [2.099, 3.157, 21.003], [5.629, 2.42, 24.742], [2.25, 6.073, 20.706], [3.796, 7.299, 20.772], [2.134, 5.227, 24.798], [3.882, 1.126, 24.371], [9.129, 2.42, 24.742], [3.882, 4.903, 22.983], [5.629, 7.669, 24.745], [9.132, 3.79, 23.271], [3.517, 0.378, 19.904], [7.382, 1.126, 24.37], [3.881, 10.152, 22.983], [5.664, 6.289, 20.596], [9.398, 10.431, 17.579], [5.631, 9.04, 23.272], [4.043, 2.374, 20.613], [7.377, 2.379, 22.786], [5.739, 3.608, 21.084], [9.234, 10.125, 19.554], [9.133, 5.228, 24.797], [9.131, 8.756, 21.175], [7.383, 4.905, 22.981], [2.786, 3.107, 17.718], [4.218, 1.678, 16.222], [6.929, 5.607, 16.195], [6.153, 10.223, 15.065], [8.293, 7.644, 16.714], [0.091, 0.737, 15.899], [7.239, 1.556, 16.364], [10.13, 2.664, 15.254], [5.354, 9.803, 17.656], [7.49, 9.62, 17.007], [3.717, 7.876, 16.323], [0.236, 3.433, 19.043], [7.435, 3.639, 19.107], [7.492, 6.187, 18.657], [7.979, 6.223, 17.091], [9.002, 6.264, 20.773], [9.134, 5.21, 17.219], [2.569, 5.986, 17.601], [3.663, 7.055, 17.577], [6.97, 3.55, 15.577], [7.014, 1.954, 13.969], [7.353, 0.756, 19.221], [4.218, 2.651, 17.377], [7.244, 0.829, 14.959], [4.037, 10.045, 16.049]]}, "structure_after_r2SCAN": {"cell_angstrom": [10.5, 10.5, 30.0], "elements": "Si O O Si Si O O O O Si O O O Si O Si O Si O O O O Si O Si Si Si Si O O Si O O O Si Si Si Si O O O O Si O O O Si O O O O O O O O Si O O O O O O O O O Si O Si O Si O Si O O O Hf O O Hf O Hf Hf Hf O O Hf Hf O Hf O O O Hf O Hf O O O O O Hf Hf O O Hf O Hf O O O O O O Hf Hf O O Hf O O O O O Hf O Hf O O O Hf O Hf O O O Hf Hf O O Hf O O O O O O O O Lu O O O Lu O O O O P O O O P Lu O O P P Lu", "tags": "011110101110101011011100011100110011010010000101001111111101111000100001212211212121211222211211112122212211112111122122121122222212211212112121111111111111111111111111", "positions_angstrom": [[6.169, 8.598, 8.583], [0.686, 0.194, 11.575], [9.771, 3.185, 9.762], [9.877, 10.046, 10.933], [7.995, 5.284, 12.949], [3.147, 6.063, 6.824], [2.409, 5.431, 11.579], [7.966, 6.501, 6.081], [5.38, 8.035, 9.846], [8.004, 8.064, 12.115], [8.953, 4.618, 14.074], [3.481, 0.656, 8.244], [6.491, 4.712, 13.373], [1.668, 5.991, 7.514], [6.445, 8.452, 12.207], [1.436, 3.488, 6.215], [2.324, 9.617, 13.224], [1.822, 0.587, 12.663], [7.749, 8.847, 8.775], [1.256, 4.667, 14.016], [5.03, 1.223, 10.256], [1.421, 7.77, 11.355], [9.06, 3.06, 6.561], [9.16, 4.525, 7.205], [2.323, 1.757, 8.431], [9.8, 4.139, 11.047], [5.088, 4.747, 12.472], [1.466, 6.335, 10.567], [2.502, 4.258, 5.202], [5.231, 5.897, 5.424], [8.892, 7.933, 9.403], [8.324, 4.668, 11.499], [0.892, 1.212, 8.953], [1.892, 6.64, 8.994], [5.298, 7.654, 11.391], [10.402, 3.758, 13.963], [6.396, 6.218, 6.568], [2.451, 8.16, 12.566], [6.425, 4.864, 7.505], [9.197, 1.808, 7.594], [8.225, 6.866, 13.182], [5.918, 7.503, 7.424], [6.14, 3.351, 6.928], [2.119, 2.193, 6.879], [5.834, 2.175, 7.998], [2.961, 2.742, 9.61], [3.899, 4.96, 5.851], [3.918, 8.172, 11.95], [10.445, 3.09, 5.62], [4.702, 3.563, 6.179], [2.289, 7.012, 13.688], [3.013, 1.409, 11.92], [0.087, 5.5, 10.614], [10.393, 3.353, 12.351], [5.378, 6.04, 11.544], [3.915, 2.239, 10.874], [4.734, 3.458, 11.572], [9.104, 0.706, 10.09], [7.493, 2.953, 6.046], [3.913, 4.914, 13.576], [8.25, 7.282, 10.723], [10.134, 8.878, 9.81], [1.381, 1.334, 13.968], [9.209, 6.753, 8.412], [0.376, 6.528, 6.594], [5.028, 0.92, 8.662], [8.955, 9.371, 12.11], [9.854, 1.72, 9.076], [5.696, 10.062, 8.162], [9.309, 6.097, 6.964], [1.32, 4.409, 7.575], [2.418, 5.456, 13.246], [7.693, 10.52, 22.668], [7.736, 9.2, 18.88], [2.44, 2.784, 24.434], [5.944, 4.156, 22.958], [9.439, 3.966, 20.797], [0.615, 9.013, 18.921], [4.195, 6.739, 24.061], [2.489, 9.026, 20.799], [2.443, 4.154, 22.961], [5.892, 10.647, 19.297], [9.443, 9.406, 22.961], [3.605, 8.385, 18.515], [5.946, 5.594, 24.485], [7.672, 2.598, 20.333], [0.732, 7.672, 20.356], [7.692, 7.994, 22.477], [0.695, 6.741, 24.061], [0.69, 7.993, 22.477], [9.443, 8.035, 24.434], [5.828, 9.155, 20.747], [2.321, 10.181, 18.752], [5.945, 10.844, 24.484], [2.284, 4.968, 18.757], [5.273, 6.797, 17.707], [5.177, 2.36, 18.372], [4.215, 4.651, 19.32], [2.44, 8.034, 24.436], [9.384, 1.454, 20.694], [2.442, 9.405, 22.962], [7.695, 6.74, 24.06], [4.188, 7.993, 22.478], [5.966, 1.52, 20.795], [0.693, 1.491, 24.059], [0.693, 10.518, 22.671], [0.54, 2.634, 20.393], [2.345, 10.623, 16.824], [0.951, 1.016, 19.338], [5.426, 4.15, 16.796], [0.689, 2.742, 22.475], [8.837, 0.247, 14.696], [0.71, 6.277, 18.905], [9.508, 5.188, 19.015], [7.682, 7.826, 20.312], [9.443, 10.844, 24.484], [4.187, 2.742, 22.475], [6.048, 5.166, 18.792], [0.695, 5.27, 22.672], [2.444, 10.843, 24.485], [2.4, 3.526, 20.69], [5.941, 2.786, 24.43], [2.587, 6.424, 20.415], [4.125, 7.649, 20.465], [2.446, 5.592, 24.486], [4.194, 1.492, 24.059], [9.44, 2.786, 24.43], [4.194, 5.269, 22.671], [5.941, 8.035, 24.433], [9.444, 4.156, 22.959], [3.794, 0.756, 19.656], [7.694, 1.492, 24.057], [4.193, 10.518, 22.671], [5.964, 6.648, 20.275], [9.628, 10.639, 17.319], [5.943, 9.406, 22.96], [4.343, 2.729, 20.314], [7.689, 2.745, 22.474], [6.057, 3.98, 20.759], [9.516, 10.47, 19.294], [9.444, 5.594, 24.484], [9.425, 9.112, 20.874], [7.694, 5.271, 22.669], [3.033, 3.385, 17.467], [4.485, 2.024, 15.916], [7.224, 5.77, 16.021], [6.378, 10.433, 14.719], [8.468, 7.934, 16.316], [0.331, 0.956, 15.754], [7.436, 1.684, 16.094], [10.171, 2.873, 15.259], [5.576, 10.144, 17.39], [7.715, 9.89, 16.743], [3.983, 8.202, 16.012], [0.531, 3.783, 18.736], [7.749, 3.99, 18.762], [7.812, 6.551, 18.366], [8.278, 6.525, 16.793], [9.312, 6.628, 20.475], [9.52, 5.641, 16.936], [2.874, 6.3, 17.296], [3.943, 7.392, 17.274], [7.19, 3.7, 15.417], [7.305, 2.163, 13.697], [7.654, 1.114, 18.933], [4.464, 2.96, 17.104], [7.496, 1.013, 14.655], [4.307, 10.362, 15.753]]}, "run_times": ["melt and quench of 2 cells with the learned potential PET-MAD, 64 runs (168 atoms): 2,691 to 5,800 s each on 4 vCPUs (AMD EPYC, Intel Xeon).", "r²SCAN relaxation, 128 runs (168 atoms): 142 to 1,393 s each on 16 vCPUs (AMD EPYC, Intel Xeon).", "HSE06 single point, 4 runs (168 atoms): 432 to 876 s each on 16 vCPUs (AMD EPYC, Intel Xeon)."]}